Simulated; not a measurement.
{"material": "amorphous SiO₂/largely crystalline HfO₂ with an oxide layer of 50% Gd and 50% Yb", "family": "dipole layers between amorphous silica and largely crystalline hafnia", "design": {"dopant": "Gd", "codopant": "Yb", "share": 50}, "added_cations_1e14_per_cm2": {"Gd": 3.63, "Yb": 3.63}, "method": "Learned potentials made this structure. NEP89 quenched the two films, and PET-MAD relaxed them, and then, with every mass set to 25 u, melted the middle of the stack at 5000 K, held it at 3200 K for 4.5 ps, cooled it to 1400 K in 9 ps and then to 100 K, and relaxed it. r²SCAN in VASP at 420 eV (PAW, Γ point, dipole correction) then relaxed it for up to 12 steps, towards 0.12 eV/Å. Atoms tagged 0 stayed where the potentials put them, and those tagged 2 moved as one body. A threshold shift is the vacuum step of a blank, which is the same stack with a layer of HfO₂, less this stack's. The learned potential is poor for open 4f shells, so it melted Y in place of Gd, and only the DFT relaxation tells the two apart. There Gd is trivalent, with its 4f electrons held in the core, so their levels are left out of the gap. The learned potential is poor for open 4f shells, so it melted Lu in place of Yb, and only the DFT relaxation tells the two apart. There Yb is trivalent, with its 4f electrons held in the core, so their levels are left out of the gap. Our DFT code has no PAW file of Eu, Gd or Yb with 4f in the core, so VASP calculated these cells. The undoped ones are our DFT code's.", "check_against_measurements": "This method missed its check: for six elements, differences between mean shifts were 0.32 V off, where 0.25 was allowed and predicting no change gives 0.44. That supports a large change's direction, and not its size. The other quantities are unchecked. Measured with Gd alone, in other stacks: about −0.35 V from a cap of unknown dose, though +0.11 V without the gate's silicon overlayer (Caraveo-Frescas et al., Applied Physics Letters, 2012). No measured shift was compared for Yb.", "limits": "There is no silicon channel, gate metal or fixed charge, and the layer was put at the interface by hand. The potentials have no explicit long-range electrostatics. PET-MAD's energies favour large dipoles more than r²SCAN's do, so it probably exaggerates differences between layers. The slab's free faces can set its gap. The melt's height is fixed by an assumed volume for each oxide, which the added thickness mostly repeats.", "note": "This is one small glass. Its step scatters from glass to glass by 0.6 to 1.2 V, depending on the layer, so only the mean of many is a prediction. A state's shares are of its weight inside VASP's PAW spheres, and another division would give other shares.", "zero_of_the_shifts": "The blank only adds HfO₂ to HfO₂, which should shift nothing, yet its vacuum step lies 0.26 ± 0.05 V from that of the stack with no layer, for an unknown cause. So the zero of these shifts is unsure by about that much, and those from the blank were mostly more negative than the measured ones.", "threshold_shift_of_all_cells_V": {"mean": -0.424, "standard_error": 0.083, "cells": 128, "mean_from_the_stack_with_no_layer": -0.159}, "r2SCAN": {"vacuum_step_hafnia_less_silica_eV": -1.255, "slab_gap_eV": 4.033, "highest_filled_state_shares": {"O": 0.89, "Si": 0.0, "Hf": 0.09, "Yb": 0.01, "Gd": 0.02}, "lowest_empty_state_shares": {"O": 0.22, "Si": 0.0, "Hf": 0.63, "Yb": 0.0, "Gd": 0.15}, "threshold_shift_V": -0.333, "largest_force_left_eV_per_angstrom": 0.95, "dopants": {"Gd": {"effective_coordination_number": 5.51, "oxygen_bond_angstrom": 2.279, "share_of_its_oxygens_on_Si": 0.43, "share_of_its_oxygens_on_Hf": 0.71}, "Yb": {"effective_coordination_number": 4.9, "oxygen_bond_angstrom": 2.166, "share_of_its_oxygens_on_Si": 0.74, "share_of_its_oxygens_on_Hf": 0.37}}, "Si_O_Si_bridges": 40, "oxygens_on_one_Si": 17, "O_O_bonds": 0}, "structure_from_the_learned_potentials": {"cell_angstrom": [10.5, 10.5, 29.0], "elements": "O Si O O Si O O O O O O O Si Si O O Si Si O O Si O O O O O O Si Si O Si Si O Si Si Si O Si O O O Si Si O O O O O Si Si O O Si Si O O O O O O Si O O O O Si O O O O Si O O O O Hf O O Hf O O O O O O O Hf O O O O O O Hf O O O O Hf O O O Hf Hf O O Hf Hf O O O O O O O O Hf O Hf O Hf Hf O Hf O Hf O Hf O Hf Hf O Hf O O Hf O Hf Hf O O Hf O Hf Yb O O O Gd Yb Gd O O Gd O O Yb Yb O O O O Gd O", "tags": "11101010001001110000010010011111101100010101111100010010000101001011001012222211221111222121212211221211112221111112122212222121211121212221121111111111111111111111", "positions_angstrom": [[4.29, 4.115, 10.778], [4.382, 4.756, 12.317], [0.165, 1.998, 11.101], [10.174, 3.996, 5.231], [4.201, 0.937, 10.613], [6.128, 1.006, 5.709], [5.721, 1.414, 10.294], [4.032, 7.667, 8.332], [0.287, 7.834, 7.547], [8.171, 8.088, 7.896], [4.126, 9.818, 10.321], [9.475, 1.37, 5.622], [5.433, 10.312, 6.603], [3.323, 3.618, 9.522], [10.009, 8.628, 9.842], [4.421, 9.985, 14.228], [9.619, 8.668, 8.297], [2.504, 10.096, 6.865], [2.319, 4.42, 5.609], [2.261, 8.677, 6.063], [0.765, 8.012, 6.002], [6.861, 6.912, 9.951], [1.303, 0.606, 6.492], [10.314, 9.224, 5.392], [5.199, 4.334, 13.673], [5.412, 8.695, 6.286], [7.575, 3.194, 5.533], [1.94, 4.43, 14.192], [6.815, 6.027, 11.303], [3.37, 1.966, 9.609], [7.356, 1.713, 14.395], [4.474, 1.004, 13.726], [9.854, 4.053, 9.886], [4.936, 7.294, 7.028], [0.6, 9.017, 13.63], [0.554, 3.576, 10.902], [6.409, 2.52, 7.835], [6.594, 1.3, 8.896], [6.242, 6.45, 7.475], [1.848, 4.016, 10.073], [8.523, 5.543, 8.455], [0.666, 8.155, 10.892], [10.264, 0.127, 6.276], [8.045, 1.399, 9.538], [0.128, 4.087, 12.381], [2.812, 4.77, 12.858], [7.001, 2.824, 15.571], [7.235, 4.483, 11.134], [9.132, 2.937, 5.939], [0.816, 5.0, 5.863], [6.099, 10.469, 8.086], [2.179, 8.014, 10.259], [6.217, 2.586, 6.21], [9.75, 4.507, 8.329], [0.279, 6.776, 11.533], [9.269, 3.171, 7.544], [0.504, 5.069, 7.461], [4.152, 6.164, 6.152], [0.719, 6.55, 5.299], [5.259, 6.138, 11.971], [3.755, 4.588, 6.382], [1.745, 7.785, 16.731], [2.544, 9.824, 8.457], [3.454, 4.271, 7.946], [0.624, 9.371, 12.031], [7.463, 6.754, 8.468], [0.098, 10.406, 14.372], [6.063, 1.377, 13.516], [3.888, 0.28, 6.462], [4.923, 3.544, 5.884], [3.296, 8.751, 9.37], [9.679, 10.195, 7.739], [9.601, 0.608, 19.999], [3.002, 2.39, 21.749], [0.276, 2.382, 21.944], [4.406, 7.631, 22.239], [3.034, 0.633, 23.7], [8.286, 0.634, 23.7], [1.949, 2.068, 16.287], [2.359, 10.458, 16.25], [0.27, 5.878, 21.948], [8.28, 4.132, 23.715], [7.844, 5.39, 18.682], [4.582, 8.948, 17.319], [1.384, 2.856, 14.381], [2.033, 8.466, 14.05], [9.653, 4.129, 22.239], [3.03, 4.13, 23.71], [0.596, 0.627, 23.759], [2.836, 4.563, 15.584], [2.994, 5.876, 21.752], [0.816, 3.642, 17.122], [8.244, 5.876, 21.754], [9.737, 5.901, 19.235], [8.253, 2.392, 21.754], [0.277, 9.376, 21.94], [4.514, 0.705, 20.059], [4.197, 7.569, 20.119], [1.744, 2.381, 23.331], [8.283, 7.629, 23.705], [1.388, 5.836, 18.92], [5.842, 7.636, 23.769], [3.415, 8.77, 15.429], [7.178, 1.533, 17.358], [8.579, 2.713, 18.019], [2.517, 9.573, 19.016], [4.406, 4.133, 22.239], [6.995, 2.384, 23.336], [5.523, 9.381, 21.947], [3.844, 1.977, 14.864], [3.484, 2.526, 17.442], [6.301, 5.344, 16.381], [9.644, 4.009, 20.062], [1.767, 2.508, 19.525], [7.053, 0.222, 18.751], [0.592, 7.63, 23.764], [1.363, 5.674, 16.754], [5.846, 0.633, 23.762], [9.658, 7.627, 22.236], [5.839, 4.132, 23.768], [5.776, 7.2, 17.216], [4.412, 0.634, 22.235], [3.031, 7.629, 23.706], [6.99, 5.882, 23.339], [5.527, 2.385, 21.946], [8.326, 9.314, 19.455], [5.52, 5.884, 21.953], [1.199, 9.557, 17.637], [3.001, 9.38, 21.751], [3.272, 5.891, 19.583], [3.679, 2.404, 19.432], [5.906, 2.772, 18.232], [1.743, 9.377, 23.331], [9.499, 7.671, 20.073], [8.253, 9.38, 21.752], [10.424, 2.208, 19.04], [0.589, 4.128, 23.765], [9.663, 0.629, 22.234], [6.993, 9.381, 23.333], [4.352, 4.196, 20.091], [4.118, 5.948, 17.843], [1.739, 5.876, 23.336], [7.209, 7.8, 15.914], [4.49, 9.347, 19.25], [8.307, 4.658, 16.528], [7.703, 6.744, 12.447], [8.341, 5.249, 14.591], [9.906, 8.003, 14.103], [4.839, 3.762, 15.992], [0.116, 1.68, 13.171], [8.835, 9.076, 15.683], [7.743, 0.523, 15.5], [3.839, 1.196, 12.196], [6.427, 6.29, 14.237], [0.511, 1.064, 17.461], [4.661, 7.222, 15.375], [8.294, 2.716, 11.061], [9.721, 6.012, 13.159], [6.632, 8.215, 18.898], [8.518, 2.038, 13.294], [0.818, 5.507, 14.676], [9.559, 9.219, 17.777], [7.28, 3.689, 19.782], [9.916, 6.017, 17.215]]}, "structure_after_r2SCAN": {"cell_angstrom": [10.5, 10.5, 29.0], "elements": "O Si O O Si O O O O O O O Si Si O O Si Si O O Si O O O O O O Si Si O Si Si O Si Si Si O Si O O O Si Si O O O O O Si Si O O Si Si O O O O O O Si O O O O Si O O O O Si O O O O Hf O O Hf O O O O O O O Hf O O O O O O Hf O O O O Hf O O O Hf Hf O O Hf Hf O O O O O O O O Hf O Hf O Hf Hf O Hf O Hf O Hf O Hf Hf O Hf O O Hf O Hf Hf O O Hf O Hf Yb O O O Gd Yb Gd O O Gd O O Yb Yb O O O O Gd O", "tags": "11101010001001110000010010011111101100010101111100010010000101001011001012222211221111222121212211221211112221111112122212222121211121212221121111111111111111111111", "positions_angstrom": [[4.454, 4.0, 10.609], [4.501, 4.562, 12.18], [0.155, 1.973, 11.06], [10.174, 3.996, 5.231], [4.254, 0.853, 10.514], [6.128, 1.006, 5.709], [5.772, 1.4, 10.305], [4.032, 7.667, 8.332], [0.287, 7.834, 7.547], [8.171, 8.088, 7.896], [4.248, 9.744, 10.218], [9.475, 1.37, 5.622], [5.433, 10.312, 6.603], [3.418, 3.518, 9.433], [10.01, 8.653, 9.846], [4.602, 9.679, 13.996], [9.619, 8.668, 8.297], [2.504, 10.096, 6.865], [2.319, 4.42, 5.609], [2.261, 8.677, 6.063], [0.765, 8.012, 6.002], [6.866, 6.926, 9.942], [1.303, 0.606, 6.492], [10.314, 9.224, 5.392], [5.348, 4.056, 13.479], [5.412, 8.695, 6.286], [7.575, 3.194, 5.533], [1.79, 4.059, 13.766], [6.905, 5.991, 11.256], [3.45, 1.861, 9.47], [7.418, 1.45, 14.107], [4.578, 0.712, 13.518], [9.954, 4.073, 9.902], [4.936, 7.294, 7.028], [0.754, 8.697, 13.635], [0.685, 3.497, 10.848], [6.409, 2.52, 7.835], [6.594, 1.3, 8.896], [6.242, 6.45, 7.475], [1.952, 3.885, 9.988], [8.523, 5.543, 8.455], [0.676, 8.096, 10.84], [10.264, 0.127, 6.276], [8.082, 1.348, 9.453], [0.551, 4.094, 12.36], [2.957, 4.521, 12.672], [7.105, 2.523, 15.324], [7.409, 4.472, 11.055], [9.132, 2.937, 5.939], [0.816, 5.0, 5.863], [6.099, 10.469, 8.086], [2.192, 8.03, 10.251], [6.217, 2.586, 6.21], [9.75, 4.507, 8.329], [0.302, 6.698, 11.431], [9.269, 3.171, 7.544], [0.504, 5.069, 7.461], [4.152, 6.164, 6.152], [0.719, 6.55, 5.299], [5.349, 5.989, 11.915], [3.755, 4.588, 6.382], [1.981, 7.409, 16.397], [2.544, 9.824, 8.457], [3.454, 4.271, 7.946], [0.613, 9.27, 12.066], [7.463, 6.754, 8.468], [0.318, 10.046, 14.452], [6.141, 1.14, 13.199], [3.888, 0.28, 6.462], [4.923, 3.544, 5.884], [3.31, 8.736, 9.344], [9.679, 10.195, 7.739], [9.923, 0.148, 19.66], [3.445, 1.88, 21.376], [0.719, 1.872, 21.57], [4.849, 7.121, 21.866], [3.477, 0.123, 23.327], [8.729, 0.124, 23.327], [2.167, 1.745, 15.974], [2.713, 10.124, 16.096], [0.713, 5.368, 21.575], [8.723, 3.622, 23.342], [8.166, 4.84, 18.473], [4.62, 8.467, 17.312], [1.376, 2.408, 14.052], [2.23, 8.168, 13.811], [10.096, 3.618, 21.866], [3.473, 3.62, 23.336], [1.038, 0.117, 23.386], [2.78, 4.023, 15.22], [3.436, 5.366, 21.379], [1.05, 3.18, 16.972], [8.686, 5.366, 21.38], [10.051, 5.397, 18.95], [8.696, 1.882, 21.38], [0.72, 8.866, 21.567], [4.783, 0.109, 19.702], [4.526, 7.016, 19.696], [2.187, 1.871, 22.958], [8.726, 7.119, 23.331], [1.651, 5.366, 18.674], [6.284, 7.126, 23.396], [3.62, 8.424, 15.221], [7.341, 1.158, 17.001], [8.777, 2.278, 17.676], [2.143, 9.053, 18.901], [4.849, 3.622, 21.866], [7.438, 1.874, 22.963], [5.965, 8.871, 21.574], [3.972, 1.664, 14.662], [3.72, 2.242, 17.154], [6.508, 5.052, 16.323], [10.06, 3.49, 19.737], [2.11, 1.707, 19.141], [7.724, -0.52, 17.848], [1.034, 7.12, 23.391], [1.666, 5.297, 16.47], [6.289, 0.122, 23.388], [10.101, 7.117, 21.863], [6.282, 3.622, 23.395], [5.958, 6.879, 17.122], [4.855, 0.124, 21.862], [3.474, 7.119, 23.333], [7.433, 5.372, 22.966], [5.97, 1.875, 21.573], [8.714, 8.758, 19.125], [5.962, 5.374, 21.58], [1.302, 9.176, 17.196], [3.443, 8.87, 21.378], [3.528, 5.329, 19.238], [4.034, 1.868, 19.074], [6.109, 2.087, 18.219], [2.186, 8.867, 22.958], [9.931, 7.176, 19.772], [8.695, 8.87, 21.379], [10.743, 1.753, 18.634], [1.032, 3.618, 23.392], [10.106, 0.119, 21.861], [7.436, 8.871, 22.96], [4.636, 3.698, 19.748], [4.044, 5.354, 17.371], [2.182, 5.366, 22.962], [7.184, 7.558, 15.744], [4.013, 8.861, 19.158], [8.496, 4.273, 16.333], [7.809, 6.707, 12.388], [8.446, 4.936, 14.396], [10.038, 7.715, 14.073], [4.883, 3.605, 15.734], [0.206, 1.055, 12.96], [8.836, 8.828, 15.602], [7.794, 0.207, 15.108], [3.807, 1.007, 12.074], [6.535, 6.024, 14.126], [0.627, 0.644, 17.004], [4.744, 6.832, 15.209], [8.392, 2.639, 10.991], [9.802, 5.853, 13.077], [7.231, 7.535, 18.575], [8.653, 1.755, 13.076], [0.876, 5.22, 14.524], [9.91, 8.565, 17.472], [7.633, 3.133, 19.56], [10.191, 5.539, 16.976]]}, "run_times": ["melt and quench of 2 cells with the learned potential PET-MAD, 64 runs (164 atoms): 2,868 to 4,470 s each on 4 vCPUs (AMD EPYC, Intel Xeon).", "r²SCAN relaxation in VASP, 128 runs (164 atoms): 917 to 5,126 s each on 16 vCPUs (AMD EPYC, Intel Xeon).", "HSE06 single point in VASP, 4 runs (164 atoms): 1,371 to 2,022 s each on 16 vCPUs (AMD EPYC, Intel Xeon)."]}